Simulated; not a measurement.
{"formula": "TaNb2Pt3", "space_group": "Pmma", "property": "electric field gradients and quadrupole couplings", "method": {"name": "r²SCAN", "program": "dft", "known_error": "These runs use's own PAW data, which differ from the ground state's."}, "notes": ["The gradients are for atoms at rest. Vzz is the tensor's principal value of largest size. A coupling is the size of eQVzz/h, for the isotope's tabulated quadrupole moment Q (Stone, IAEA, INDC(NDS)-0833, 2021). A site's number counts its element's sites in the structure's order.", "Spin–orbit coupling is left out, which can move the gradients at and beside Ta and Pt. In our tests it moved some heavy elements' by next to nothing, and Bi's in Bi₂Se₃ by over half."], "caution": "Some of these results are doubtful; see the notes after them.", "values": {"sites": {"Ta": {"Vzz_1e21_V_per_m2": 6.29, "asymmetry": 0.02, "isotope": "181Ta", "quadrupole_coupling_size_MHz": 482, "highest_NQR_line_MHz": 103}, "Nb": {"Vzz_1e21_V_per_m2": -1.33, "asymmetry": 0.67, "isotope": "93Nb", "quadrupole_coupling_size_MHz": 10.3, "highest_NQR_line_MHz": 1.65}, "Pt1": {"Vzz_1e21_V_per_m2": -5.81, "asymmetry": 0.68, "Vzz_axis": "along c"}, "Pt2": {"Vzz_1e21_V_per_m2": -14.0, "asymmetry": 0.07, "Vzz_axis": "at 90° to its shortest bond (to Pt)"}}}, "structure": {"cell": {"a": 13.905, "b": 2.797, "c": 4.987}, "sites": [["Ta", "2e", 0.25, 0, 0.0046], ["Nb", "4i", 0.0814, 0, 0.3455], ["Pt", "2f", 0.25, 0.5, 0.5027], ["Pt", "4j", 0.0847, 0.5, 0.8452]], "relaxed_in": "r²SCAN", "starting_structure": "a calculated one from the Open Quantum Materials Database"}, "ground_state": {"method": "r²SCAN", "program": "dft", "energy_above_hull_meV_per_atom": 0, "magnetic_order": "none"}, "notes_on_the_results": {"notes": ["By Löwdin's projections in the DFT code, Pt1's d orbitals hold 8.83 electrons, and dxy + dx²−y² − (dxz + dyz)/2 − dz² is +0.01, with z along the axis of Vzz; Pt2's d orbitals hold 8.82 electrons, and dxy + dx²−y² − (dxz + dyz)/2 − dz² is +0.03, with z along the axis of Vzz. These counts move charge from anions to cations, so they compare only between sites with like neighbours, and to about 0.03 electron. A positive imbalance makes Vzz more positive, but uneven p orbitals, which aren't counted, often outweigh it.", "The gradient at Pt1 and Pt2 is what is left of large parts that cancel.", "At Ta and Nb, a coarser mesh of k-points may change the gradient by up to a quarter, or by 0.04 × 10²¹ V/m² where it is small.", "We haven't compared a gradient at Pt1 and Pt2 with measurement, so the known error doesn't cover it."]}, "run_times": {"this_property": ["r²SCAN single point with electric field gradients (12 atoms, 1,020 k-points): 10 min on 4 vCPUs (Intel Xeon).", "r²SCAN single point with electric field gradients on a coarser k-mesh as a check (12 atoms, 450 k-points): 78 s on 4 vCPUs (Intel Xeon).", "r²SCAN single point (12 atoms, 450 k-points): 58 s on 4 vCPUs (AMD EPYC).", "Together these used 49 vCPU-minutes."]}}